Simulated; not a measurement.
{"formula": "ScAu5", "space_group": "C2/m", "property": "electric field gradients and quadrupole couplings", "method": {"name": "r²SCAN", "program": "dft", "known_error": "These runs use's own PAW data, which differ from the ground state's."}, "notes": ["The gradients are for atoms at rest. Vzz is the tensor's principal value of largest size. A coupling is the size of eQVzz/h, for the isotope's tabulated quadrupole moment Q (Stone, IAEA, INDC(NDS)-0833, 2021). A site's number counts its element's sites in the structure's order.", "Spin–orbit coupling is left out, which can move the gradients at and beside Au. In our tests it moved some heavy elements' by next to nothing, and Bi's in Bi₂Se₃ by over half."], "caution": "Some of these results are doubtful; see the notes after them.", "values": {"sites": {"Sc": {"Vzz_1e21_V_per_m2": -1.21, "asymmetry": 0.95, "isotope": "45Sc", "quadrupole_coupling_size_MHz": 6.43, "highest_NQR_line_MHz": 1.25}, "Au1": {"Vzz_1e21_V_per_m2": 9.84, "asymmetry": 0.11, "Vzz_axis": "at 70° to its shortest bond (to Au)", "isotope": "197Au", "quadrupole_coupling_size_MHz": 130, "highest_NQR_line_MHz": 65.2}, "Au2": {"Vzz_1e21_V_per_m2": -5.19, "asymmetry": 0.27, "Vzz_axis": "at 83° to its shortest bond (to Sc)", "isotope": "197Au", "quadrupole_coupling_size_MHz": 68.6, "highest_NQR_line_MHz": 34.7}, "Au3": {"Vzz_1e21_V_per_m2": -7.37, "asymmetry": 0.21, "Vzz_axis": "at 46° to its shortest bond (to Au)", "isotope": "197Au", "quadrupole_coupling_size_MHz": 97.5, "highest_NQR_line_MHz": 49.1}}}, "structure": {"cell": {"a": 9.285, "b": 4.053, "c": 5.957, "beta": 106.91}, "sites": [["Sc", "2a", 0, 0, 0], ["Au", "2c", 0, 0, 0.5], ["Au", "4i", 0.3322, 0, 0.1646], ["Au", "4i", 0.3402, 0, 0.6717]], "relaxed_in": "r²SCAN", "starting_structure": "a calculated one from the Alexandria database"}, "ground_state": {"method": "r²SCAN", "program": "dft", "energy_above_hull_meV_per_atom": 63, "magnetic_order": "none"}, "notes_on_the_results": {"notes": ["By Löwdin's projections in the DFT code, Au1's d orbitals hold 9.73 electrons, and dxy + dx²−y² − (dxz + dyz)/2 − dz² is +0.03, with z along the axis of Vzz; Au2's d orbitals hold 9.69 electrons, and dxy + dx²−y² − (dxz + dyz)/2 − dz² is −0.02, with z along the axis of Vzz; Au3's d orbitals hold 9.72 electrons, and dxy + dx²−y² − (dxz + dyz)/2 − dz² is −0.02, with z along the axis of Vzz. These counts move charge from anions to cations, so they compare only between sites with like neighbours, and to about 0.03 electron. A positive imbalance makes Vzz more positive, but uneven p orbitals, which aren't counted, often outweigh it.", "The gradient at Au1, Au2 and Au3 is less sure than the known error says. Those of linear gold(I) were 11 to 38% too small, and those of square-planar gold(III) up to 1.9 mm/s off, most of all where the measured one is near zero.", "At Sc, a coarser mesh of k-points may change the gradient by up to a quarter, or by 0.04 × 10²¹ V/m² where it is small.", "Where the asymmetry is near 1, Vzz's sign and axis say little."]}, "run_times": {"this_property": ["r²SCAN single point with electric field gradients (6 atoms, 3,840 k-points): 64 s on 16 vCPUs (Intel Xeon).", "r²SCAN single point with electric field gradients on a coarser k-mesh as a check (6 atoms, 1,944 k-points): 97 s on 4 vCPUs (Intel Xeon).", "r²SCAN single point (6 atoms, 972 k-points): 41 s on 4 vCPUs (AMD EPYC).", "Together these used 26 vCPU-minutes."]}}